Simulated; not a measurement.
{"formula": "RuOCl2", "space_group": "Immm", "property": "refractive index and optical absorption", "method": {"name": "r²SCAN+rVV10 by independent particles, moved to HSE06's gap, without excitons, local fields, phonons or spin–orbit coupling", "program": "dft", "known_error": "We have no test on magnets, and in our tests on 54 other crystals with direct gaps over 1.2 eV, it missed the refractive index measured below the gap by 3% on average."}, "notes": ["The onsets share the error of HSE06's gap. In our one test on a magnet of a 4d or 5d metal HSE06's gap was about 2 eV wider than the measured one, and in 44 magnetic insulators of 3d metals it missed by 0.7 eV on average.", "The remaining notes are on the crystal's structure and ground state.", "Without a U, the gap in r²SCAN+rVV10 of a compound with moments on an open d shell can be several times too narrow.", "r²SCAN+rVV10 can choose the wrong magnetic order, or give one to a crystal that really has none."], "caution": "Some of these results are doubtful; see the notes after them.", "values": {"refractive_index_at_long_wavelengths": 3.16, "electronic_permittivity": 11.4, "refractive_index_at_589_nm": 6.37, "refractive_index_at_589_nm_by_polarisation": {"along a": 2.61, "along b": 14.07, "along c": 2.41}, "birefringence_at_long_wavelengths": 2.588, "birefringence_at_589_nm": 11.662, "abbe_number": null, "onset_of_direct_absorption_at_1_per_μm_eV": 2.09, "onset_above_band_gap_eV": 0.0, "onset_of_direct_absorption_at_10_per_μm_eV": 2.12, "direct_absorption_at_589_nm_per_μm": 6.4, "efficiency_of_an_ideal_solar_cell_0.5_μm_thick_by_direct_absorption_percent": 20.9}, "structure": {"cell": {"a": 3.533, "b": 3.662, "c": 11.233}, "sites": [["Ru", "2a", 0, 0, 0], ["O", "2d", 0.5, 0, 0.5], ["Cl", "4j", 0.5, 0, 0.1432]], "relaxed_in": "r²SCAN+rVV10", "starting_structure": "a calculated one from the Materials Project"}, "ground_state": {"method": "r²SCAN+rVV10", "program": "dft", "energy_above_hull_meV_per_atom": 0, "magnetic_order": "antiferromagnetic"}, "notes_on_the_results": {"notes": ["Every transition is moved up by 1.24 eV, which makes the least direct gap 2.09 eV, as in HSE06. That is also its band gap.", "The transition across r²SCAN+rVV10's least direct gap is weak: its Kane energy 2|p|²/m is 0.28 eV, as a mean over polarisations (0.00 along a, 0.84 along b and 0.01 along c). The first transition at that point whose mean Kane energy is 1 eV or more lies 0.07 eV higher. But absorption is strong just above that gap, so the transition across the least direct gap doesn't describe the edge.", "Some polarisation reaches 1 per μm at 2.09 eV, and at 2.68 eV all of them do, a spread of 0.59 eV. By axis, it is first reached at 2.68 eV along a, 2.09 eV along b and 2.15 eV along c.", "Up to 9 eV, the mean ε₂, smoothed, has peaks of 57 at 2.2 eV, 6.2 at 5.6 eV and 5.7 at 7.3 eV.", "Light of 589 nm lies above the direct gap, so the index there is the real part of a complex one, which we haven't tested and which can change fast with the wavelength. The mean index doesn't rise from 656 nm to 486, where it is 4.35 and 2.51, so it has no Abbe number.", "The mean indices, the absorption, its onsets and the efficiency are from n and k averaged over the three principal polarisations, whose permittivities are the eigenvalues of the complex tensor. The electronic permittivity is the mean of those eigenvalues in the static limit, and so needn't be the mean index squared. At 589 nm the three polarisations have indices of 2.41, 2.61 and 14.07, and coefficients 4πk/λ of 0.25, 0.18 and 19 per μm. Where the polarisations differ much, a real film or powder can be far from their mean, depending on its grains' size and orientation.", "Sunlight (AM1.5G) offers 12.6 mA/cm² above the band gap of 2.09 eV, of which a film 500 nm thick on a mirror, with no reflection at its front, absorbs 12.6. With only the radiative loss of a perfect absorber with that gap, a film's efficiency would be 20.9%. That is as uncertain as the absorption near the edge.", "The shift exceeds the gap that it corrects, so the strength of the absorption near the edge is uncertain. Where that absorption is strong, the index is uncertain too, even at long wavelengths. In a magnet one shift for all transitions is crude, and those within an ion's own shell, which colour many such crystals, are missing. Local fields would lower the index and the absorption most for light polarised perpendicular to its layers. In our tests on four layered semiconductors, that index less the one within the layers was 0.2 to 0.6 too high, so a large birefringence may be half the real one, and a small one many times too small or of the wrong sign.", "The remaining notes are on the crystal's structure and ground state.", "The ground state leaves out spin–orbit coupling, which is strong on Ru, and can change or remove the moments, and with them the order and any gap."]}, "run_times": {"this_property": ["HSE06 single point with band energies (8 atoms, 60 k-points, bands at 8 k-points, spin-polarised): 29 s on 16 vCPUs (AMD EPYC).", "r²SCAN+rVV10 single point with independent-particle optics, 2 runs (8 atoms, 288 k-points, spin-polarised): 19 s (1 k-point for the optics, 22 empty bands) and 2.6 min (40 empty bands) on 16 vCPUs (AMD EPYC).", "Together these used 54 vCPU-minutes."]}}